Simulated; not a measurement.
{"formula": "PrNi2In", "space_group": "Pmma", "property": "orbital make-up of the electronic states", "method": {"name": "r²SCAN, with Löwdin's projections of the states", "program": "our DFT code", "known_error": "In our tests on 61 crystals, our DFT code and VASP agreed within 0.05 eV on a centre and 1 point on a share nine times in ten, but another choice of orbitals often changes a share by 10 to 60% of itself, and typically moves a centre by 0.1 eV, or by 0.3 for an early metal's d and 0.7 for a metal's p."}, "notes": ["Our DFT code projects the states on free atoms' orbitals, made orthogonal by Löwdin's method, and our own script averages over energy, so counts and shares are approximate.", "A shell's centre is the mean energy of the middle 80% of its filled states, over all its element's atoms, and its marks are the means around their 10% and 90% points. Its count includes its share of the bonds, so a formally empty shell has one too.", "Energies are from the Fermi level, and states are counted down to −12 eV, or −17 for Pr 5d, In 5s and In 5p. A shell may have gaps between its marks, so its centre is a mean and needn't be a level. Weight in a distant band can pull a mark far out, and the centre too.", "Densities of states are of both spins, and are converged to about 5%, except beside narrow peaks and in dips. Those at the Fermi level are averaged over about 0.1 eV, so beside a steep edge they take in its tail.", "The rest of the states lies in shells that aren't named, such as most elements' outer s, or in no orbital, as between the atoms. Most metals' empty p shells aren't projected on, so their neighbours' counts and shares take in part of that weight.", "The d shell of Pr is wide enough to take in part of the neighbours' states, so its weight in the filled states and at the Fermi level can be too high.", "These states are calculated without spin–orbit coupling, which would split In 5p.", "The remaining notes are on the crystal's structure and ground state.", "Pr is calculated as trivalent, with its 4f electrons held in the core, so their moment and levels are left out. Its PAW file is pslibrary's, regenerated with an added f projector that was set by agreement with VASP."], "structure": {"cell": {"a": 5.208, "b": 4.062, "c": 7.152}, "sites": [["Pr", "2e", 0.25, 0, 0.2763], ["Ni", "2b", 0, 0.5, 0], ["Ni", "2e", 0.25, 0, 0.8964], ["In", "2f", 0.25, 0.5, 0.6637]], "relaxed_in": "r²SCAN", "starting_structure": "a calculated one from the Materials Project"}, "values": {"filled_shells": {"Pr 5d": {"electrons_per_atom": 2.4, "centre_eV": -2.4, "lower_mark_eV": -5.4, "upper_mark_eV": -0.4}, "Ni 3d": {"electrons_per_atom": 8.9, "centre_eV": -1.77, "lower_mark_eV": -3.0, "upper_mark_eV": -0.7}, "In 5s": {"electrons_per_atom": 1.2, "centre_eV": -5.97, "lower_mark_eV": -7.5, "upper_mark_eV": -2.5}, "In 5p": {"electrons_per_atom": 2.2, "centre_eV": -2.45, "lower_mark_eV": -5.2, "upper_mark_eV": -0.5}}, "states_at_the_fermi_level_per_eV_per_atom": 0.55, "mean_states_per_eV_per_atom_in_ranges_from_the_fermi_level": {"−1.5 to 0 eV": 1.47, "−0.3 to 0 eV": 0.69, "0 to 0.3 eV": 0.61, "0 to 1.5 eV": 0.62}, "shares_at_the_fermi_level_percent": {"Ni 3d": 44, "Pr 5d": 27, "In 5p": 15, "In 5s": 2, "the rest": 12}, "states_at_the_fermi_level_per_eV_per_atom_of_its_element": {"Pr 5d": 0.6, "Ni 3d": 0.49, "In 5s": 0.036, "In 5p": 0.33}}, "ground_state": {"method": "r²SCAN", "program": "our DFT code", "energy_above_hull_meV_per_atom": 0, "magnetic_order_without_4f_moments": "none"}, "notes_on_the_results": {"notes": ["Within 1.5 eV of the Fermi level the density of states, per eV and atom and averaged over about 0.1 eV, is highest (2.81) at −1.00 eV. It stays above half of that from −1.43 to −0.73 eV. Within 1.5 eV of the Fermi level it is lowest (0.52) at +0.60 eV."]}, "run_times": {"this_property": ["Our DFT code, r²SCAN single point with density of states (8 atoms, 315 k-points, 1,872-point k-mesh for the density of states): 22 s on 16 vCPUs (AMD EPYC)."]}}